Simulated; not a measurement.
{"formula": "NiZnBi", "space_group": "P2_1/m", "property": "Bader charges", "method": {"name": "r²SCAN, with Bader's analysis of the density", "program": "our DFT code", "known_error": "In our tests on over 100 crystals, our DFT code's and VASP's mean charges of an element differed by 0.01 e in the median, and by about 0.3 e at most, in perchlorates, where our DFT code's match a calculation with all the electrons."}, "notes": ["A Bader charge is not an oxidation state: in a salt it's usually smaller, and in an alloy it also counts how the atoms share the space.", "Our own script averages the atoms' charges, and gives any maximum of the density on a bond between two like atoms of a non-metal or metalloid to those atoms.", "Electrons between the atoms, as in an electride, count as an atom's unless the density has a maximum there.", "The values leave out spin–orbit coupling."], "structure": {"cell": {"a": 5.028, "b": 4.174, "c": 5.397, "beta": 106.76}, "sites": [["Ni", "2e", 0.0926, 0.25, 0.3831], ["Zn", "2e", 0.6337, 0.25, 0.4869], ["Bi", "2e", 0.2085, 0.25, 0.9026]], "relaxed_in": "r²SCAN", "starting_structure": "a calculated one from the Alexandria database"}, "values": {"mean_charges_e": {"Ni": -0.3, "Zn": 0.16, "Bi": 0.14}, "mean_basin_volumes_Å3": {"Ni": 13.6, "Zn": 14.5, "Bi": 26.1}}, "ground_state": {"method": "r²SCAN", "program": "our DFT code", "energy_above_hull_meV_per_atom": 134, "magnetic_order": "none"}, "run_times": {"this_property": ["Our DFT code, r²SCAN single point with Bader charges (6 atoms, 810 k-points): 57 s on 4 vCPUs (Intel Xeon)."]}}